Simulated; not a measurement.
{"formula": "TiSbS4", "space_group": "C2/m", "property": "orbital make-up of the electronic states", "method": {"name": "r²SCAN+rVV10, with Löwdin's projections of the states", "program": "our DFT code", "known_error": "In our tests on 61 crystals, our DFT code and VASP agreed within 0.05 eV on a centre and 1 point on a share nine times in ten, but another choice of orbitals often changes a share by 10 to 60% of itself, and typically moves a centre by 0.1 eV, or by 0.3 for an early metal's d and 0.7 for a metal's p."}, "notes": ["Our DFT code projects the states on free atoms' orbitals, made orthogonal by Löwdin's method, and our own script averages over energy, so counts and shares are approximate.", "A shell's centre is the mean energy of the middle 80% of its filled states, over all its element's atoms, and its marks are the means around their 10% and 90% points. Its count includes its share of the bonds, so a formally empty shell has one too.", "Energies are from the Fermi level, and states are counted down to −17 eV. A shell may have gaps between its marks, so its centre is a mean and needn't be a level. Weight in a distant band can pull a mark far out, and the centre too.", "Densities of states are of both spins, and are converged to about 5%, except beside narrow peaks and in dips. Those at the Fermi level are averaged over about 0.1 eV, so beside a steep edge they take in its tail.", "The rest of the states lies in shells that aren't named, such as most elements' outer s, or in no orbital, as between the atoms. Most metals' empty p shells aren't projected on, so their neighbours' counts and shares take in part of that weight.", "These states are calculated without spin–orbit coupling, which would split Sb 5p."], "values": {"filled_shells": {"Ti 3d": {"electrons_per_atom": 2.6, "centre_eV": -2.99, "lower_mark_eV": null, "upper_mark_eV": -0.7}, "Sb 5s": {"electrons_per_atom": 1.6, "centre_eV": -9.7, "lower_mark_eV": -14.9, "upper_mark_eV": -2.2}, "Sb 5p": {"electrons_per_atom": 2.4, "centre_eV": null, "lower_mark_eV": null, "upper_mark_eV": -3.2}, "S 3p": {"electrons_per_atom": 4.6, "centre_eV": -3.0, "lower_mark_eV": -5.6, "upper_mark_eV": -1.3}}, "states_at_the_fermi_level_per_eV_per_atom": 0.34, "mean_states_per_eV_per_atom_in_ranges_from_the_fermi_level": {"−1.5 to 0 eV": 0.37, "−0.3 to 0 eV": 0.27, "0 to 0.3 eV": 0.32, "0 to 1.5 eV": 0.45}, "shares_at_the_fermi_level_percent": {"S 3p": 40, "Ti 3d": 39, "Sb 5s": 17, "Sb 5p": 2, "the rest": 3}, "states_at_the_fermi_level_per_eV_per_atom_of_its_element": {"Ti 3d": 0.79, "Sb 5s": 0.34, "Sb 5p": 0.033, "S 3p": 0.2}}, "structure": {"cell": {"a": 13.272, "b": 3.556, "c": 6.297, "beta": 118.79}, "sites": [["Ti", "2a", 0, 0, 0], ["Sb", "2d", 0, 0.5, 0.5], ["S", "4i", 0.1244, 0, 0.4383], ["S", "4i", 0.381, 0, 0.0369]], "relaxed_in": "r²SCAN+rVV10", "starting_structure": "a calculated one from the Alexandria database"}, "ground_state": {"method": "r²SCAN+rVV10", "program": "our DFT code", "energy_above_hull_meV_per_atom": 54, "magnetic_order": "none"}, "notes_on_the_results": {"notes": ["Part of Sb 5p lies far down, among the s bands, which pull its lower mark down to −13.5 eV, and can pull its centre too, which comes out at −6.53 eV, so neither is given as a value.", "Part of Ti 3d lies far down, among the s bands, which pull its lower mark down to −8.1 eV, so that isn't given as a value.", "Within 1.5 eV of the Fermi level the density of states, per eV and atom and averaged over about 0.1 eV, is highest (0.90) at +1.30 eV. Within 1.5 eV of the Fermi level it is lowest (0.14) at −0.45 eV."]}, "run_times": {"this_property": ["Our DFT code, r²SCAN+rVV10 single point with density of states (6 atoms, 700 k-points, 4,332-point k-mesh for the density of states): 35 s on 16 vCPUs (AMD EPYC)."]}}